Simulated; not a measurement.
{"formula": "CaHfSb", "space_group": "P4/nmm", "property": "plasma frequency and Fermi velocity", "method": {"name": "r²SCAN+rVV10", "program": "The DFT code and BoltzTraP2 26.3.1", "known_error": "In our tests on 28 metals, its plasma frequencies missed the measured ones by 13% in the median and were mostly too high, most of all in the magnets Fe and FeSn, at 1.7 and 2.6 times the measured."}, "notes": ["BoltzTraP2 interpolated the bands from 324 irreducible k-points. The sums over the Fermi surface are at 300 K, without spin–orbit coupling. The plasma frequency is Drude's, unscreened. All electrons are taken to have one mean free path λ, which isn't calculated. Correlations that make electrons heavier are left out."], "structure": {"origin_choice": 2, "cell": {"a": 4.326, "c": 8.288}, "sites": [["Ca", "2c", 0.25, 0.25, 0.3437], ["Hf", "2a", 0.75, 0.25, 0], ["Sb", "2c", 0.25, 0.25, 0.7424]], "relaxed_in": "r²SCAN+rVV10", "starting_structure": "a calculated one from the Alexandria database"}, "values": {"plasma_frequency_eV": 2.88, "rms_fermi_velocity_1e5_m_per_s": 5.37, "resistivity_times_mean_free_path_1e-16_ohm_m2": 32.3, "lowest_plasma_frequency_eV": 0.85, "highest_plasma_frequency_eV": 3.47, "resistivity_times_mean_free_path_along_best_axis_1e-16_ohm_m2": 22.1, "resistivity_times_mean_free_path_along_worst_axis_1e-16_ohm_m2": 403}, "ground_state": {"method": "r²SCAN+rVV10", "program": "dft", "energy_above_hull_meV_per_atom": 75, "magnetic_order": "none"}, "notes_on_the_results": {"notes": ["The plasma frequency is 3.47 eV in the ab plane and 0.85 along c, with a root mean square of 2.88. On their own k-mesh, these sums have 0.28 states per eV and atom at the Fermi level.", "The resistivity times λ is 22.1 × 10⁻¹⁶ Ω m² in the ab plane and 403 along c, with a harmonic mean of 32.3."]}, "run_times": {"this_property": ["r²SCAN+rVV10 single point with band energies, 2 runs (6 atoms, 294 k-points): 12 s (bands at 60 k-points) and 12 s (bands at 135 k-points) on 4 vCPUs (AMD EPYC).", "r²SCAN+rVV10 single point with band energies, 3 runs (6 atoms, 294 k-points): from 9 s to 12 s (both of those: bands at 320 k-points) on 16 vCPUs (AMD EPYC), summing to 31 s.", "BoltzTraP2, band interpolation and Boltzmann transport, 3 runs (6 atoms, 4 bands): from 3 s (60 irreducible k-points) to 3 s (324 irreducible k-points) on 4 vCPUs (Intel Xeon), summing to 9 s.", "Together these used 10 vCPU-minutes."]}}